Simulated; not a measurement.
{"formula": "CdZnS2", "space_group": "Cm", "property": "phonon spectrum", "method": {"name": "harmonic phonons by finite displacements in r²SCAN", "program": "The DFT code for the forces and phonopy 4.13 for the dynamical matrices, with our own scripts for the force constants, their interpolation and the sums", "known_error": "In our tests of r²SCAN on insulators without moments, the highest optical frequency at Γ, without any longitudinal shift, was typically 1.3% from the measured one (91 crystals) and the entropy at 298 K 1.2% (62), with nine in ten within about 6 and 4%, but one soft polar mode was 30% too low. Those tests had phonopy's usual interpolation, and not this one, which hasn't been tested against measurement. It's least sure for the softest sound waves, which it can make too stiff or too soft, and so for the displacements, above all in layers, chains or molecules."}, "notes": ["The force constants are from frozen waves at 6 distinct wavevectors, on a superlattice that is at least 7 Å across.", "The LO–TO splitting is from Born charges and ε∞ found by perturbation theory with r²SCAN.", "The optical frequencies at Γ are without the shift of the longitudinal modes.", "On a superlattice under 10 Å across the displacements may be off by 5% or more, since it has few of the long waves on which they rest.", "The sums over the modes are given whether or not the crystal survives to each temperature, and leave out anharmonicity and thermal expansion.", "An instability between the calculated wavevectors could be missed, as could a weak one to a uniform strain.", "The Debye temperature is that of a Debye spectrum with the same mean frequency, and can lie far from the usual one, which rests on the sound waves.", "Wavevectors q are in the reciprocal axes of the conventional cell.", "The remaining notes are on the crystal's structure and ground state.", "The gap in r²SCAN is typically 20 to 30% too narrow, by our tests."], "structure": {"cell": {"a": 13.169, "b": 3.954, "c": 6.942, "beta": 99.64}, "sites": [["Cd", "2a", 0, 0, 0], ["Cd", "2a", 0.2431, 0, 0.7322], ["Zn", "2a", 0.4918, 0, 0.4828], ["Zn", "2a", 0.7483, 0, 0.245], ["S", "2a", 0.1955, 0, 0.0718], ["S", "2a", 0.4381, 0, 0.7856], ["S", "2a", 0.6717, 0, 0.5258], ["S", "2a", 0.9286, 0, 0.3181]], "relaxed_in": "r²SCAN", "starting_structure": "a calculated one from the Alexandria database"}, "values": {"has_imaginary_modes": false, "highest_frequency_cm-1": 331, "optical_frequencies_at_gamma_cm-1": [45, 53, 67, 77, 83, 89, 152, 162, 177, 241, 247, 253, 257, 265, 273, 276, 283, 293, 314, 318, 322], "highest_longitudinal_frequency_at_gamma_cm-1": 331, "frequencies_at_zone_boundary_cm-1": {"q = (1, 0, 0)": [39, 41, 42, 43, 55, 60, 69, 75, 120, 123, 168, 181, 249, 251, 258, 261, 264, 266, 285, 286, 306, 316, 321, 328], "q = (1, 0, 1/2)": [42, 49, 60, 61, 63, 73, 77, 81, 126, 139, 145, 158, 249, 256, 262, 265, 268, 277, 286, 289, 308, 312, 320, 329], "q = (0, 0, 1/2)": [44, 47, 50, 53, 64, 79, 87, 95, 100, 115, 154, 172, 251, 253, 257, 267, 271, 275, 277, 301, 310, 315, 321, 328], "q = (1/2, 1/2, 1/2)": [49, 52, 57, 65, 69, 75, 94, 96, 151, 161, 174, 184, 259, 264, 275, 277, 278, 287, 293, 297, 308, 310, 312, 317], "q = (1/2, 1/2, 0)": [55, 62, 71, 76, 82, 85, 96, 100, 143, 158, 164, 175, 260, 268, 276, 281, 284, 289, 295, 304, 305, 309, 313, 317]}, "dispersion_cm-1": {"(ζ, 0, 0)": {"ζ = 0": [0, 0, 0, 45, 53, 67, 77, 83, 89, 152, 162, 177, 241, 253, 257, 263, 273, 276, 283, 288, 308, 317, 321, 328], "ζ = 1/4*": [13, 13, 33, 45, 52, 66, 77, 79, 87, 152, 164, 176, 242, 254, 256, 263, 271, 279, 280, 288, 308, 317, 321, 328], "ζ = 1/2*": [25, 25, 44, 50, 61, 63, 71, 76, 84, 150, 166, 176, 244, 254, 255, 262, 267, 274, 282, 288, 307, 316, 321, 328], "ζ = 3/4*": [34, 35, 43, 47, 59, 61, 71, 76, 99, 139, 167, 180, 247, 252, 257, 262, 265, 269, 284, 287, 307, 316, 321, 328], "ζ = 1": [39, 41, 42, 43, 55, 60, 69, 75, 120, 123, 168, 181, 249, 251, 258, 261, 264, 266, 285, 286, 306, 316, 321, 328]}, "(0, ζ, 0)": {"ζ = 0": [0, 0, 0, 45, 53, 67, 77, 83, 89, 152, 162, 177, 247, 253, 257, 265, 271, 276, 283, 293, 314, 314, 318, 322], "ζ = 1/4*": [36, 56, 60, 67, 72, 83, 89, 107, 109, 151, 161, 173, 252, 262, 267, 275, 280, 284, 287, 295, 308, 313, 313, 316], "ζ = 1/2*": [53, 61, 69, 76, 85, 88, 95, 99, 142, 158, 165, 175, 260, 271, 274, 281, 283, 290, 297, 301, 305, 309, 312, 317], "ζ = 3/4*": [49, 53, 60, 66, 71, 78, 98, 100, 131, 133, 163, 170, 259, 263, 266, 272, 278, 283, 286, 293, 303, 311, 315, 321], "ζ = 1": [39, 41, 42, 43, 55, 60, 69, 75, 120, 123, 168, 181, 249, 251, 258, 261, 264, 266, 285, 286, 306, 316, 321, 328]}, "(0, 0, ζ)": {"ζ = 0": [0, 0, 0, 45, 53, 67, 77, 83, 89, 153, 162, 177, 241, 247, 257, 264, 273, 276, 283, 292, 310, 314, 322, 328], "ζ = 1/8*": [14, 14, 29, 46, 58, 66, 77, 80, 91, 149, 162, 176, 243, 248, 257, 266, 272, 276, 281, 293, 310, 314, 322, 328], "ζ = 1/4*": [28, 28, 48, 56, 66, 66, 78, 78, 94, 140, 159, 175, 245, 250, 258, 270, 271, 276, 277, 296, 310, 315, 321, 328], "ζ = 3/8*": [38, 40, 49, 60, 65, 78, 81, 85, 96, 127, 155, 173, 249, 252, 258, 268, 273, 276, 276, 299, 310, 315, 321, 328], "ζ = 1/2": [44, 47, 50, 53, 64, 79, 87, 95, 100, 115, 154, 172, 251, 253, 257, 267, 271, 275, 277, 301, 310, 315, 321, 328]}}, "density_of_states": {"bin_width_cm-1": 20, "percent_of_modes": [0, 2, 10, 12, 8, 3, 2, 5, 7, 0, 0, 0, 6, 16, 11, 14, 3]}, "mean_frequency_cm-1": 192, "mean_frequency_by_element_cm-1": {"Cd": 101, "Zn": 145, "S": 260}, "debye_temperature_of_the_mean_frequency_K": 368, "widest_gap_cm-1": 57, "branch_groups": [{"branches": 12, "range_cm-1": [0, 184], "kinetic_energy_percent": {"Cd": 45, "Zn": 42, "S": 14}}, {"branches": 12, "range_cm-1": [241, 331], "kinetic_energy_percent": {"S": 86}}], "zero_point_energy_meV_per_atom": 35.7, "vibrational_free_energy_meV_per_atom": {"50 K": 35, "100 K": 31, "200 K": 12, "298 K": -18, "600 K": -149, "1000 K": -383}, "vibrational_entropy_J_per_K_mol_atoms": {"50 K": 4.7, "100 K": 11.9, "200 K": 24.2, "298 K": 32.9, "600 K": 49.5, "1000 K": 62.1}, "isochoric_heat_capacity_J_per_K_mol_atoms": {"50 K": 7.4, "100 K": 14.0, "200 K": 20.7, "298 K": 22.9, "600 K": 24.4, "1000 K": 24.7}, "isochoric_specific_heat_at_298_K_J_per_g_K": 0.378, "mean_on_site_force_constant_N_per_m": {"Cd": 101, "Zn": 103, "S": 139}, "rms_displacement_along_one_axis_at_298_K_Å": {"Cd": 0.124, "Zn": 0.113, "S": 0.105}, "rms_displacement_along_one_axis_at_0_K_Å": {"Cd": 0.045, "Zn": 0.049, "S": 0.051}, "rms_displacement_by_axis_at_298_K_Å": {"Cd": {"a": 0.126, "b": 0.125, "c": 0.121}, "Zn": {"a": 0.11, "b": 0.114, "c": 0.114}, "S": {"a": 0.104, "b": 0.105, "c": 0.104}}}, "ground_state": {"method": "r²SCAN", "program": "dft", "energy_above_hull_meV_per_atom": 14, "magnetic_order": "none"}, "notes_on_the_results": {"notes": ["For the interpolation, each force constant, apart from the dipoles' part, which is summed by Ewald's method, is shared among its pair's periodic images, with weights that fall as the seventh power of their distance, and the shares are then adjusted to meet Born and Huang's conditions of rotational invariance and zero stress. That leaves the modes at the superlattice's own wavevectors as they were calculated.", "The zone's boundary is listed only where a wave doubles the cell. The softest mode there has 73% of its kinetic energy on Cd and 19% on S, and moves the atoms mostly along b. Cd moves furthest.", "The dispersion's lines are in the reciprocal axes of the conventional cell, and run from Γ up to the wave that doubles the primitive cell. A point with * is interpolated, which is least sure for the lowest branches, and can make a real mode imaginary, or an imaginary one real. At ζ = 0 the longitudinal modes have their shift for that direction. On a superlattice under 10 Å across, a low mode with * can be off by half or more, as one was in our test of HfVGe.", "The remaining notes are on the crystal's structure and ground state.", "Another structure of this formula, one built by analogy in space group I-42d, lies 6 meV per atom below the crystal."]}, "run_times": {"this_property": ["r²SCAN single point, 33 runs (8 atoms, 128 k-points): 19 to 26 s each on 4 vCPUs (AMD EPYC), summing to 11 min.", "r²SCAN single point, 98 runs (16 atoms, 64 k-points): 7 to 17 s each on 16 vCPUs (AMD EPYC), summing to 20 min.", "r²SCAN DFPT permittivity and Born charges with their ground state (8 atoms, 80 k-points, further k-points of its own for the field's response): 30 s on 16 vCPUs (AMD EPYC).", "phonopy, phonon spectrum and thermal properties from given force constants (8 atoms): 3 s on 4 vCPUs (Intel Xeon).", "phonopy, phonon spectrum and thermal properties from given force constants (8 atoms): 12 s on 1 vCPU (Intel Xeon).", "phonopy, phonon density of states from given force constants (8 atoms): 5 s on 1 vCPU (Intel Xeon).", "phonopy, phonon dispersion from given force constants (8 atoms): 1 s on 1 vCPU (Intel Xeon).", "Together these used 6.3 vCPU-hours."]}}